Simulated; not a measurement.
{"formula": "La4IrPtAu2", "space_group": "P2/m", "property": "surface energy and work function", "of": {"face": "(1 1 1)", "termination": "La4IrPtAu2, with La4IrPtAu2 at 3.05 Å beneath it as cut"}, "method": {"name": "r²SCAN on a slab", "program": "dft", "known_error": "In our r²SCAN tests, work functions were 0.2 eV too low on average and up to 0.7 (37 faces of 16 crystals), and five elements' mean surface energies within 21% of measurement; compounds' are untested."}, "notes": ["The surface stress is rough: in our test on one face of a metal, it went from 0.8 to 1.9 N/m with the mesh and the thickness.", "The cut breaks 5.4 La–Au (3.13 to 3.18 Å), 2.7 La–Ir (2.92 Å) and 2.7 La–Pt (2.97 Å) bonds per nm², for the two new faces together.", "The slab is bare and stoichiometric. A learned potential (PET-OMat) chose its cut and starting positions, from which r²SCAN relaxed it. A reconstruction may have been missed, and no other thickness was tried.", "The values leave out spin–orbit coupling."], "values": {"surface_energy_J_per_m2": 0.68, "work_function_eV": 3.13, "tensile_surface_stress_averaged_over_directions_N_per_m": 0.7, "outer_atoms_move_out_from_slab_middle_A": {"La": {"least": -0.21, "greatest": -0.06}, "Ir": -0.11, "Au": 0.03, "Pt": -0.04}}, "structure": {"cell": {"a": 7.391, "b": 4.272, "c": 7.576, "beta": 109}, "sites": [["La", "2m", 0.2508, 0, 0.7741], ["La", "2n", 0.2348, 0.5, 0.2235], ["Ir", "1a", 0, 0, 0], ["Pt", "1e", 0.5, 0.5, 0], ["Au", "1f", 0, 0.5, 0.5], ["Au", "1g", 0.5, 0, 0.5]], "relaxed_in": "r²SCAN", "starting_structure": "a calculated one from the Alexandria database", "slab": {"atoms": 32, "thickness_A": 12.2, "surface_cell": {"a": 8.54, "b": 8.7, "gamma": 90.0}}}, "ground_state": {"method": "r²SCAN", "program": "dft", "energy_above_hull_meV_per_atom": 32, "magnetic_order": "none"}, "run_times": {"this_property": ["The learned potential PET-OMat, first guess at the structure, which DFT may not use (8 atoms): 13 s on 4 vCPUs (AMD EPYC).", "The learned potential PET-OMat, screening and relaxations of candidate slabs, 3 runs (at most 112 atoms): from 31 s (1 face) to 2.4 min (13 faces) on 16 vCPUs, summing to 3.6 min.", "r²SCAN relaxation in a fixed cell, 5 runs (cell with vacuum): from 46 s (16 atoms, 45 k-points, 4 steps) to 1.9 min (24 atoms, 45 k-points, 4 steps) on 16 vCPUs (Intel Xeon), summing to 7.4 min.", "r²SCAN single point, 9 runs: from 16 s (8 atoms, 1,001 k-points) to 2.0 min (24 atoms, 91 k-points, cell with vacuum) on 16 vCPUs, summing to 7.7 min.", "Together these used 5.0 vCPU-hours.", "These runs were for 5 cuts of its faces together."]}}